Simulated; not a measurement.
{"formula": "Y2GeO5", "space_group": "Pnma", "property": "lattice thermal conductivity", "of": {"temperature_K": 300}, "method": {"name": "the phonons' Boltzmann equation with three-phonon, four-phonon and isotope scattering, and wave-like tunnelling between branches, on forces from r²SCAN", "program": "The DFT code, phono3py 4.13 and FourPhonon 1.3, with our own scripts for the force constants", "known_error": "In our test of r²SCAN near 300 K on 44 crystals that are bonded in three dimensions, it lay typically 13% above single crystals' measured values and 50% above polycrystals', and one in ten was off by a factor of 2."}, "notes": ["The crystal is taken as perfectly ordered, and any mixing of its elements on one kind of site, as in a solid solution, would usually lower the conductivity, and greatly if their masses differ widely.", "The conductivity is a mean over directions, for the perfect lattice as it is at 0 K, whether or not that survives to this temperature.", "The force constants were fitted to the forces in 46 randomly displaced supercells, with Born charges found by perturbation theory with r²SCAN.", "The strongest bonds set the cubic forces' share, which says little of a loosely held atom.", "The carriers' medians are weighted by the heat that each mode carries, and that of the free path needn't be the product of the other two. These medians follow whichever modes still carry the heat, so more scattering can raise them.", "Branches are counted from the lowest at each wavevector.", "The phonons' mesh has 165 wavevectors, and a listed mode's share of the heat is that of all its equivalent wavevectors together. The modes nearest Γ also stand for the longer waves that the mesh misses, so their shares, and those of the lowest frequencies, depend on the mesh.", "Tunnelling between branches is in the conductivity, and is left out of the shares of the heat and of the medians.", "An element's sites are numbered in the order in which the structure lists them.", "Wavevectors q are in the reciprocal axes of the conventional cell.", "The remaining notes are on the crystal's structure and ground state.", "The gap in r²SCAN is typically 20 to 30% too narrow, by our tests."], "values": {"conductivity_W_per_m_K": 8.8, "conductivity_by_axis_W_per_m_K": {"a": 7.2, "b": 12, "c": 6.9}, "isotopically_pure_conductivity_W_per_m_K": 8.8, "conductivity_in_100_nm_grains_W_per_m_K": 4.9, "conductivity_by_axis_within_one_100_nm_grain_W_per_m_K": {"a": 3.9, "b": 7.2, "c": 3.5}, "frequency_below_which_heat_is_carried_in_100_nm_grains_cm-1": {"50%": 85, "90%": 214}, "percent_of_heat_by_the_lowest_three_branches_in_100_nm_grains": 51, "lattice_thermal_diffusivity_mm2_per_s": 3.6, "isochoric_heat_capacity_MJ_per_m3_K": 2.43, "heat_carriers": {"median_free_path_nm": 76, "median_speed_km_per_s": 3.6, "median_lifetime_ps": 20, "percent_of_heat_capacity_that_carries_half_the_heat": 0.48}, "frequency_below_which_heat_is_carried_cm-1": {"50%": 58, "90%": 162}, "percent_of_heat_by_frequency_cm-1": {"0 to 50": 37, "50 to 75": 26, "75 to 100": 14, "100 to 125": 8, "125 to 150": 4, "150 to 175": 3, "175 to 200": 2, "200 to 225": 2, "over 225": 5}, "percent_of_heat_by_branch": {"1": 21, "2": 35, "3": 15, "4": 5, "5": 4, "6": 1, "7 to 96": 19}, "modes_that_carry_the_most_heat": [{"branch": 2, "at": "q = (0, 1/11, 0)", "equivalent_wavevectors": 2, "frequency_cm-1": 37, "speed_km_per_s": 4.3, "lifetime_ps": 140, "percent_of_heat": 6.8}, {"branch": 2, "at": "q = (0, 0, 1/3)", "equivalent_wavevectors": 2, "frequency_cm-1": 43, "speed_km_per_s": 4.0, "lifetime_ps": 98, "percent_of_heat": 5.7}, {"branch": 3, "at": "q = (1/5, 0, 0)", "equivalent_wavevectors": 2, "frequency_cm-1": 43, "speed_km_per_s": 6.4, "lifetime_ps": 69, "percent_of_heat": 5.2}, {"branch": 2, "at": "q = (1/5, 1/11, 0)", "equivalent_wavevectors": 4, "frequency_cm-1": 43, "speed_km_per_s": 4.0, "lifetime_ps": 58, "percent_of_heat": 4.0}, {"branch": 2, "at": "q = (1/5, 0, 1/3)", "equivalent_wavevectors": 4, "frequency_cm-1": 51, "speed_km_per_s": 3.9, "lifetime_ps": 48, "percent_of_heat": 3.9}, {"branch": 3, "at": "q = (0, 1/11, 0)", "equivalent_wavevectors": 2, "frequency_cm-1": 58, "speed_km_per_s": 6.8, "lifetime_ps": 22, "percent_of_heat": 2.6}, {"branch": 1, "at": "q = (1/5, 1/11, 0)", "equivalent_wavevectors": 4, "frequency_cm-1": 40, "speed_km_per_s": 3.6, "lifetime_ps": 45, "percent_of_heat": 2.5}, {"branch": 3, "at": "q = (1/5, 1/11, 0)", "equivalent_wavevectors": 4, "frequency_cm-1": 73, "speed_km_per_s": 6.5, "lifetime_ps": 14, "percent_of_heat": 2.4}], "heat_capacity_weighted_anharmonic_linewidth_percent_of_frequency": 2.0, "cubic_forces_at_classical_thermal_displacements_percent_of_harmonic": 14, "four_phonon_percent_of_heat_carrying_phonons_scattering": 3, "tunnelling_percent_of_conductivity": 6}, "structure": {"cell": {"a": 10.272, "b": 3.696, "c": 11.009}, "sites": [["Y", "4c", 0.107, 0.25, 0.2189], ["Y", "4c", 0.1365, 0.25, 0.5552], ["Ge", "4c", 0.1781, 0.25, 0.877], ["O", "4c", 0.0123, 0.25, 0.8437], ["O", "4c", 0.224, 0.25, 0.0352], ["O", "4c", 0.2609, 0.25, 0.7305], ["O", "4c", 0.2689, 0.25, 0.3794], ["O", "4c", 0.4918, 0.25, 0.1049]], "relaxed_in": "r²SCAN", "starting_structure": "a calculated one from the Alexandria database"}, "ground_state": {"method": "r²SCAN", "program": "dft", "energy_above_hull_meV_per_atom": 0, "magnetic_order": "none"}, "notes_on_the_results": {"notes": ["The conductivity would be 3% higher without four-phonon scattering, and unchanged in the relaxation-time approximation.", "Our own correction for the longest sound waves, which phono3py's mesh samples poorly, gives 19% of the conductivity.", "The grains' walls are taken to scatter every phonon. The conductivity in grains includes 0.53 W/(m K) of tunnelling, which was calculated again with the walls' scattering added to the modes' widths. The values by axis within one grain include tunnelling.", "Tunnelling isn't calculated again for the mean values without four-phonon scattering and with one isotope of each element, but is held at 0.52 W/(m K).", "By the fitted force constants, the lowest optical mode at Γ is 83 cm⁻¹, with 39% of its kinetic energy on Ge, 38% on Y (38% on Y1) and 22% on O; and the lowest mode of the waves that double the cell, at q = (0, 0, 1/2), is 54 cm⁻¹, moving the atoms mostly along a, with 52% of its kinetic energy on Y (29% on Y1 and 24% on Y2), 24% on Ge and 24% on O. A mode can be low because its atoms are heavy, so these shares needn't show which atom is held most loosely.", "A separate calculation of its harmonic spectrum, by frozen waves, found no imaginary mode at its own wavevectors."]}, "run_times": {"this_property": ["Drawing of randomly displaced supercells: 2 s on 4 vCPUs (AMD EPYC).", "r²SCAN single point, 50 runs: from 9 s (160 atoms, 1 k-point) to 50 s (160 atoms, 2×2×2 k-mesh) on 16 vCPUs (AMD EPYC), summing to 18 min.", "r²SCAN DFPT permittivity and Born charges with their ground state (32 atoms, 24 k-points, further k-points of its own for the field's response): 27 s on 16 vCPUs (AMD EPYC).", "phono3py and FourPhonon, phonon Boltzmann transport with three-phonon scattering and randomly sampled four-phonon processes, after a fit of force constants to given forces (32 atoms, 165 three-phonon q-points): 6.8 min on 16 vCPUs (Intel Xeon).", "Together these used 6.9 vCPU-hours."]}}